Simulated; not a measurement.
{"formula": "La4SbTe2S", "space_group": "P2/m", "property": "optical response and colour of a metal", "method": {"name": "r²SCAN+rVV10", "program": "dft", "known_error": "In our tests on 21 metals, its reflectance near 633 nm missed the measured one by 4 percentage points in the median, but by 19 to 28 in copper, TiN and AuAl₂, and in an earlier test by 38 in VN."}, "notes": ["The spectrum is that of independent particles, without local fields or spin–orbit coupling. The free electrons' damping isn't calculated, but taken as 0.1 eV. The transitions between bands are smeared by 0.1 eV, and their lifetimes, which would smooth peaks and dips, are left out.", "A reflectance is a flat surface's at normal incidence, and the colour is that of its mirror reflection in daylight. They and ε are means over polarisations. The film is free-standing and has that mean ε, and the sunlight is AM1.5G. The sphere is far smaller than the wavelength, and a value for a range is a mean over photon energy. The dip is the lowest clear local minimum from 390 to 750 nm, and its place is only rough.", "r²SCAN+rVV10 misplaces the f levels of La, so the transitions from or to them are unreliable.", "The lowest plasmon is taken as the first energy at which ε₁ rises through zero with an ε₂ under 2, or under 5 if that zero is sharp. The strongest peak of energy loss can lie far higher. Over 8 eV ε₁ often grazes zero, so the plasmon can be many eV wide, and another zero could have counted. Its energy hasn't been tested against measurement."], "structure": {"cell": {"a": 7.737, "b": 4.446, "c": 7.848, "beta": 108.97}, "sites": [["La", "2m", 0.2741, 0, 0.7785], ["La", "2n", 0.2597, 0.5, 0.2318], ["Sb", "1a", 0, 0, 0], ["Te", "1f", 0, 0.5, 0.5], ["Te", "1g", 0.5, 0, 0.5], ["S", "1e", 0.5, 0.5, 0]], "relaxed_in": "r²SCAN+rVV10", "starting_structure": "a calculated one from the Alexandria database"}, "values": {"unscreened_plasma_energy_of_free_electrons_eV": 2.88, "least_unscreened_plasma_energy_over_polarisations_eV": 2.47, "polarisation_of_plasmon_and_onset": "in the direction in which the crystal conducts best", "lowest_plasmon_eV": 13.7, "interband_onset_eV": null, "reflectance_percent": {"450 nm": 27, "550 nm": 24, "633 nm": 19, "650 nm": 18}, "permittivity_at_633_nm": {"ε1": 4.4, "ε2": 3.5}, "dip_in_reflectance": {"wavelength_nm": 700, "reflectance_percent": 14}, "interband_ε2": {"0.5 eV": 45, "0.75 eV": 23, "1 eV": 11, "1.25 eV": 5.1, "1.5 eV": 3.2, "2 eV": 3.6, "3 eV": 6.6, "5 eV": 8.0}, "colour_CIELAB": {"L*": 55, "a*": -2, "b*": -7, "C*": 7}, "sunlight_absorbed_by_an_opaque_piece_percent": 60, "daylight_through_a_10_nm_film_percent": 62, "width_of_hyperbolic_range_eV": 0.0, "absorption_of_a_small_sphere_in_water_um2_per_um3": {"400 to 700 nm": 12, "700 to 1350 nm": 19}, "mean_interband_ε2_from_800_to_2500_nm": 15}, "ground_state": {"method": "r²SCAN+rVV10", "program": "dft", "energy_above_hull_meV_per_atom": 38, "magnetic_order": "none"}, "notes_on_the_results": {"notes": ["The free electrons' plasma energy is 2.88 eV (3.1 along b, 3.0 at 26° from a and 2.5 at 45° from c). The plasmon is given for light polarised in the direction in which the crystal conducts best. That polarisation's ε₁ first rises through zero at 1.58 eV, but with an ε₂ of 2.6 that is too damped to count as a plasmon. With such a loss a zero counts only if its width is under a fifth of its energy, and this one's width is 0.36 eV. The lowest zero that is sharp, or has little loss, is the plasmon at 13.70 eV.", "Up to 8 eV, the mean ε₂ of the transitions between bands has a local peak of 8.6 at 5.8 eV. For light polarised in the direction in which the crystal conducts best, the ε₂ of the transitions between bands is already over 1 at 0.3 eV, the lowest energy that is looked at, so no onset is given. A clear window, in which it stays under 1 just above the plasmon, is looked for only where the plasmon lies under 5 eV.", "At 633 nm, depending on the polarisation, the reflectance runs from 18 to 20%, a contrast of 2 points.", "Between 0.5 and 5 eV, a small sphere of it in water absorbs with its most prominent peak at 1.41 eV, where its cross-section for each volume is 39 μm² per μm³ and ε is −2.8 + 2.8i for the polarisation that absorbs most. The sphere's plasmon needs ε₁ near −3.5 and a small ε₂.", "From 5.84 eV to 6.34 eV, ε₁ is negative for one polarisation and positive for another. But to count as hyperbolic it has to be larger in size than ε₂ in both, and no such range is 0.05 eV wide. Within that stretch it comes nearest at 6.24 eV, where ε is −1.2 + 7.3i at 17° from a and 0.39 + 7.1i at 36° from c."]}, "run_times": {"this_property": ["r²SCAN+rVV10 single point with independent-particle optics (8 atoms, 240 k-points, 120-point k-mesh for the optics, 166 bands, k·p interpolation between the k-points): 42 s on 16 vCPUs (AMD EPYC)."]}}